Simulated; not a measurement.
{"formula": "Pb2O(CO3)", "space_group": "P2_12_12_1", "property": "dielectric response", "method": {"name": "r²SCAN perturbation theory, at 0 K", "program": "dft", "known_error": "In our tests of r²SCAN on salts of Pb or Bi, without spin–orbit coupling, the static permittivity was typically 17% from the measured one and up to 68% (12 crystals), and no electronic permittivity under 10 was compared with a measurement."}, "notes": ["The indices and the reflectance, at normal incidence, hold well below the gap and above the vibrations, and the polarisability is by Clausius and Mossotti's relation. A single permittivity is a mean over directions, and the single index and the reflectance follow from the mean electronic permittivity. The principal indices are listed lowest first, and the birefringence is their spread.", "Tensors have x along a and y in the plane of a and b, and a Born tensor is that of the atom at its site's listed position, with a row for each direction of the field. An element's sites are numbered in the structure's order.", "The listed frequencies are harmonic, at Γ and transverse, with each degenerate set given once. Stability away from Γ wasn't calculated.", "The static permittivity is for a cell that keeps its shape, so it leaves out any part from a piezoelectric strain.", "The remaining notes are on the crystal's structure and ground state.", "The gap in r²SCAN is typically 20 to 30% too narrow, by our tests.", "With spin–orbit coupling a gap in r²SCAN is usually too narrow, so it needn't be nearer the real one than the gap without."], "values": {"static_permittivity": 17.9, "electronic_permittivity": 4.08, "ionic_permittivity": 13.8, "refractive_index": 2.02, "principal_refractive_indices": [1.913, 2.058, 2.085], "birefringence": 0.172, "reflectance_below_the_gap": 0.114, "electronic_polarisability_Å3_per_formula_unit": 13.6, "static_permittivity_tensor": [[24.7, 0, 0], [0, 11.3, 0], [0, 0, 17.8]], "electronic_permittivity_tensor": [[4.35, 0, 0], [0, 3.66, 0], [0, 0, 4.23]], "born_charges_e": [{"site": "Pb1", "mean": 3.04, "tensor": [[3.21, -0.06, -0.13], [-0.1, 2.56, 0.34], [-0.12, 0.43, 3.35]]}, {"site": "Pb2", "mean": 2.83, "tensor": [[3.22, -0.19, 0.27], [-0.34, 2.83, -0.21], [-0.01, 0.01, 2.44]]}, {"site": "C", "mean": 2.12, "tensor": [[3.11, 0.23, 0.05], [0.53, 0.09, -0.26], [-0.25, 0.25, 3.17]]}, {"site": "O1", "mean": -1.93, "tensor": [[-2.19, 0.15, -0.05], [0.01, -1.08, 0.4], [0.09, -0.03, -2.54]]}, {"site": "O2", "mean": -2.32, "tensor": [[-2.49, 0.15, -0.81], [0.32, -2.52, -0.43], [-0.48, -0.51, -1.94]]}, {"site": "O3", "mean": -1.86, "tensor": [[-2.39, 0.14, 0.23], [0.34, -0.81, -0.29], [0.26, 0.01, -2.38]]}, {"site": "O4", "mean": -1.88, "tensor": [[-2.47, -0.26, -0.22], [-0.35, -1.08, 0.07], [-0.02, -0.08, -2.1]]}], "infrared_active_frequencies_cm-1": [41, 47, 52, 54, 58, 60, 63, 67, 76, 80, 82, 94, 109, 109, 113, 119, 120, 126, 136, 147, 150, 162, 163, 164, 173, 181, 191, 196, 212, 221, 224, 225, 227, 257, 294, 295, 375, 423, 437, 462, 467, 486, 681, 681, 688, 691, 709, 709, 841, 842, 844, 1068, 1069, 1071, 1396, 1406, 1436, 1442, 1457, 1460], "permittivity_that_each_adds": [0.37, 0.11, 0.02, 0.41, 0.06, 0.04, 0.15, 0.43, 0.0, 0.4, 0.37, 0.59, 4.65, 1.97, 0.08, 0.02, 0.2, 0.0, 0.02, 0.89, 1.04, 0.22, 0.34, 0.0, 0.0, 0.04, 0.11, 0.01, 0.01, 0.0, 0.01, 0.08, 0.01, 0.23, 0.01, 0.0, 0.19, 0.16, 0.07, 0.16, 0.1, 0.0, 0.0, 0.02, 0.01, 0.01, 0.0, 0.0, 0.01, 0.0, 0.0, 0.0, 0.0, 0.0, 0.09, 0.03, 0.0, 0.02, 0.08, 0.0], "other_optical_frequencies_cm-1": [22, 38, 57, 69, 78, 107, 109, 134, 157, 161, 183, 212, 250, 370, 464, 688, 690, 842, 1073, 1386, 1446], "highest_polar_longitudinal_frequency_cm-1": 1503}, "structure": {"cell": {"a": 5.154, "b": 9.412, "c": 9.29}, "sites": [["Pb", "4a", 0.0116, 0.0479, 0.0745], ["Pb", "4a", 0.0454, 0.2393, 0.6536], ["C", "4a", 0.0093, 0.5037, 0.1069], ["O", "4a", 0.0159, 0.4933, 0.9676], ["O", "4a", 0.0429, 0.8172, 0.0683], ["O", "4a", 0.2072, 0.9997, 0.3264], ["O", "4a", 0.2237, 0.517, 0.1768]], "relaxed_in": "r²SCAN", "starting_structure": "a measured one from the Crystallography Open Database"}, "ground_state": {"method": "r²SCAN", "program": "dft", "energy_above_hull_meV_per_atom": 0, "magnetic_order": "none"}, "notes_on_the_results": {"notes": ["Of the 13.8 that the ions add to the mean permittivity, 4.65 comes from the vibration at 109 cm⁻¹ (kinetic energy 59% O, 29% Pb and 12% C) and 1.97 from that at 109 cm⁻¹ (64% O, 23% Pb and 13% C). The lowest vibration that adds 0.1 or more is at 41 cm⁻¹ (88% Pb and 11% O), and adds 0.37. The polar vibrations' mean frequency, weighted by what each adds and taken over inverse squares, is 97 cm⁻¹.", "The lowest optical vibration's kinetic energy is 79% Pb and 17% O, and the highest one's 73% C and 27% O."]}, "run_times": {"this_property": ["r²SCAN DFPT Γ-point phonons, permittivity and Born charges with their ground state (28 atoms, 24 k-points, further k-points of its own for the field's response): 75 s on 16 vCPUs (AMD EPYC)."]}}